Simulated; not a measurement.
{"formula": "BaS", "space_group": "Fm-3m", "property": "relaxed structure and ground state", "method": {"name": "PBE0", "program": "dft", "in_general": "The crystal is relaxed with density functional theory in a plane-wave PAW code, using PBE0, a hybrid functional with a quarter of exact exchange, with spin. DFT starts from a learned potential's guess (PET-MAD or PET-OMat) where that lies near the starting structure, and from the starting structure too where the guess goes far. A few collinear magnetic orders are tried wherever a moment survives, and the relaxation keeps the starting symmetry unless such an order lowers it. All this is at 0 K, for perfectly ordered crystals, without zero-point energy, spin–orbit coupling, a Hubbard U or long-range dispersion forces. Here r²SCAN relaxes each crystal first and searches its magnetic orders. PBE0 then relaxes it again on a coarser k-mesh, and its energy is corrected to the usual mesh by the change that r²SCAN shows between the two. In HSE06, where we tested it, that leaves an error of about 2 meV per atom in an insulator, and up to 20 in a metal. Where both functionals give a crystal no moments and a gap of over 0.15 eV, and r²SCAN shows that the coarser mesh displaces its structure, that is corrected in the same way."}, "structure": {"cell": {"a": 6.408}, "sites": [["Ba", "4a", 0, 0, 0], ["S", "4b", 0.5, 0.5, 0.5]], "relaxed_in": "PBE0", "starting_structure": "a measured one from the Crystallography Open Database", "before_relaxation": {"space_group": "Fm-3m", "cell": {"a": 6.388}, "sites": [["Ba", "4a", 0, 0, 0], ["S", "4b", 0.5, 0.5, 0.5]]}}, "values": {"volume_Å3_per_atom": 32.89, "density_g_per_cm3": 4.28, "formation_energy_eV_per_atom": -2.347, "band_gap_eV": 3.82, "least_direct_gap_eV": 3.96, "magnetic_order": "none"}, "measured": ["Measured at an unlisted temperature: a = 6.388 Å (Wyckoff, Crystal Structures, volume 1, 1963; COD 9008600). The relaxed volume is 0.9% larger."], "notes_on_the_results": {"notes": ["Relaxed BaS: space group Fm-3m, 2 atoms in the primitive cell, 32.89 Å³ per atom, 4.28 g/cm³", "Neighbours: Ba has 6 S at 3.20 Å [BaS₆ octahedron]. S has 6 Ba at 3.20 Å.", "Formation energy: −2.347 eV per atom, from bcc Ba (space group Im-3m) and orthorhombic S₈ (space group Fddd).", "Magnetism: no moments.", "r²SCAN had relaxed the crystal to 33.16 Å³ per atom.", "Band gap (PBE0): 3.82 eV, indirect, from Γ to X. The least direct gap is 3.96 eV, at X. On this structure r²SCAN's gap is 2.57 eV, and its least direct gap is 2.68 eV."]}, "run_times": {"this_calculation": ["r²SCAN single point, 4 runs (2 atoms): from 2 s to 4 s (both of those: 8×8×8 k-mesh) on 4 vCPUs (Intel Xeon), summing to 13 s.", "r²SCAN relaxation (2 atoms, 5×5×5 k-mesh, 4 steps): 4 s on 4 vCPUs (Intel Xeon 6975P-C).", "PBE0 relaxation (2 atoms, 4×4×4 k-mesh, 4 steps): 31 s on 16 vCPUs (Intel Xeon).", "r²SCAN single point with band energies, 3 runs (2 atoms, 5×5×5 k-mesh): from 2 s (bands at 6 k-points) to 4 s (bands at 47 k-points) on 4 vCPUs (Intel Xeon), summing to 9 s.", "PBE0 single point with band energies (2 atoms, 5×5×5 k-mesh, bands at 2 k-points): 21 s on 16 vCPUs (Intel Xeon).", "Together these used 16 vCPU-minutes."]}}